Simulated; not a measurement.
{"formula": "MnRh5S8", "space_group": "F-43m", "property": "relaxed structure and formation energy", "method": {"name": "r²SCAN", "program": "dft", "known_error": "On compounds other than oxides and halides in our tests, it missed measured formation enthalpies by 0.06 eV per atom and volumes by 1.6% on average. Its competing phases and elements may have used any of our builds. Put on one zero, their energies agreed within 0.13 meV per atom in nine of ten, but about one magnetic run in fifty ended in another state."}, "notes": ["A learned potential took the relaxation's first steps, and DFT finished it. No distortion of lower symmetry was looked for, except any that an order of spins or orbitals brings, so the crystal may be unstable against one.", "The hull is built from a list of measured and predicted phases of these elements, in the same method. Most of those were relaxed by a learned potential and then loosely by DFT, which in a few left the potential's cell as it was.", "In our tests the cohesive energies of 22 transition metals missed by 0.4 eV per atom on average, and a compound carries its elements' errors in proportion.", "A label such as Rh1 counts that element's sites, in the structure's order.", "Our list of phases has no other structure of this formula, so none was compared.", "The calculation leaves out spin–orbit coupling, which is strong on Rh, and can change or remove the moments, and with them the order and any gap.", "r²SCAN can choose the wrong magnetic order, or give one to a crystal that really has none."], "caution": "Some of these results are doubtful; see the notes after them.", "values": {"formation_energy_eV_per_atom": -0.643, "energy_above_hull_meV_per_atom": 53, "cohesive_energy_eV_per_atom": 4.51, "band_gap_eV": 0.26, "gap_is_direct": false, "least_direct_gap_eV": 0.37, "density_g_per_cm3": 5.61, "volume_Å3_per_atom": 17.47, "magnetic_order": "ferrimagnetic", "kind_of_order_is_decided_in_this_method": true, "net_moment_μB_per_formula_unit": 2.0, "dimensions_of_bonding": 3, "is_polar": false, "nearest_neighbours_Å": {"Rh–S": 2.34, "Mn–S": 2.35}, "neighbours": {"Mn": "4 S at 2.35 Å [MnS₄ tetrahedron]", "Rh1": "4 S at 2.34 Å [RhS₄ tetrahedron]", "Rh2": "6 S (3 at 2.37 and 3 at 2.38 Å) [RhS₆ octahedron, angles 84 to 96°]", "S1": "4 Rh (1 at 2.34 and 3 at 2.37 Å)", "S2": "1 Mn at 2.35 Å and 3 Rh at 2.38 Å"}, "shortest_distances_of_other_pairs_Å": {"Rh–Rh": 3.49}, "lowest_mixture_of_other_formulas": [{"formula": "Rh3S4", "space_group": "C2/m", "share_of_atoms": 0.5, "formation_energy_eV_per_atom": -0.619, "structure_is_from": "the Materials Project"}, {"formula": "MnRh2S4", "space_group": "Fd-3m", "share_of_atoms": 0.5, "formation_energy_eV_per_atom": -0.772, "structure_is_by_analogy": true}], "energy_above_that_mixture_meV_per_atom": 53}, "structure": {"cell": {"a": 9.928}, "sites": [["Mn", "4a", 0, 0, 0], ["Rh", "4c", 0.25, 0.25, 0.25], ["Rh", "16e", 0.6245, 0.6245, 0.6245], ["S", "16e", 0.3861, 0.3861, 0.3861], ["S", "16e", 0.8634, 0.8634, 0.8634]], "relaxed_in": "r²SCAN", "before_relaxation": {"source": "a calculated one from the Alexandria database", "space_group": "F-43m", "cell": {"a": 9.913}, "sites": [["Mn", "4a", 0, 0, 0], ["Rh", "4c", 0.25, 0.25, 0.25], ["Rh", "16e", 0.6243, 0.6243, 0.6243], ["S", "16e", 0.3848, 0.3848, 0.3848], ["S", "16e", 0.8659, 0.8659, 0.8659]]}}, "notes_on_the_results": {"notes": ["Through its 4 S, Mn shares corners with 12 Rh. Through its 4 S, Rh1 shares corners with 12 Rh (Rh–S–Rh 122°). Through its 6 S, Rh2 shares edges with 6 Rh, and corners with 3 Mn and 3 Rh (Rh–S–Rh 122°).", "The formation energy is relative to antiferromagnetic δ-Mn (lower in r²SCAN than its usual form), fcc Rh and orthorhombic S₈.", "The band gap is indirect, from W to X. Both edges of the gap belong to the majority spin. The least direct gap within one spin lies at X.", "Calculated moments can open a gap as narrow as this crystal's in one that is really a metal, as r²SCAN's do in TaSe₂, though a real gap may also be wider."]}, "run_times": {"relaxation_and_ground_state": ["The learned potential PET-OMat, first guess at the structure, which DFT may not use (14 atoms): 8 s on 4 vCPUs (AMD EPYC).", "r²SCAN single point, 2 runs (14 atoms, 4×4×4 k-mesh, spin-polarised): 23 s (light settings) and 41 s on 4 vCPUs (AMD EPYC).", "r²SCAN relaxation, 2 runs (spin-polarised, 5 steps): 10 s (14 atoms, 5×5×5 k-mesh) and 69 s (28 atoms, 96 k-points) on 16 vCPUs (AMD EPYC).", "r²SCAN single point, 5 runs (spin-polarised): from 13 s (14 atoms, 4×4×4 k-mesh, light settings) to 48 s (28 atoms, 32 k-points, light settings) on 4 vCPUs (AMD EPYC), summing to 2.5 min.", "r²SCAN single point, 3 runs (spin-polarised): from 16 s (28 atoms, 32 k-points, light settings) to 41 s (28 atoms, 200 k-points) on 16 vCPUs (AMD EPYC), summing to 74 s.", "r²SCAN single point with band energies (14 atoms, 6×6×6 k-mesh, bands at 30 k-points, spin-polarised): 12 s on 16 vCPUs (AMD EPYC).", "r²SCAN single point with band energies (14 atoms, 6×6×6 k-mesh, bands at 10 k-points, spin-polarised): 23 s on 4 vCPUs (AMD EPYC).", "Together these used 60 vCPU-minutes."]}}